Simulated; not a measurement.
{"formula": "Rb2UCl5", "space_group": "Pnma", "property": "effective masses", "method": {"name": "r²SCAN+U without spin–orbit coupling or phonons, as the bare bands' conductivity masses, averaged over each edge's carriers at 300 K", "program": "The DFT code and BoltzTraP2 26.3.1"}, "notes": ["A carrier's mass is the harmonic mean over directions.", "The distance to the next band is the least at one k-point, among the states within 0.1 eV of the edge.", "A density-of-states mass is that of one band with both spins which would hold as many carriers.", "Spin–orbit coupling splits a degenerate valence top, and can make the holes' density-of-states mass lighter.", "The moments are held in their order, which a real crystal may have lost at 300 K. Another order, even of nearly the same energy, can halve or double a heavy mass.", "Values are capped at 50 mₑ. A heavier mass is only rough, and the interpolation's noise can make it far too light.", "These masses can depend strongly on the U, and with the same U two codes differed by a quarter in one of our tests. Real carriers in such a crystal may hop as small polarons, which are left out.", "In reality an actinide's 5f bands are much changed by spin–orbit coupling and by correlation, which are left out, so the figures for any edge that is made of them are only a rough guide.", "Coordinates of k are in the reciprocal axes of the conventional cell.", "The remaining notes are on the crystal's structure and ground state.", "The ground state's moments on uranium are the spins alone, without the orbital moments that spin–orbit coupling brings. The real moments on uranium, and their order, may be quite different, or they may vanish.", "In our tests on UO₂, CeO₂ and CeF₃, the gap in r²SCAN+U was about 1 to 3 eV too narrow (against the measured gaps in Chen and Kaltsoyannis, J. Phys. Chem. C 126, 11426, 2022; Lukens et al., Chemical Science, 2023; and Itoh et al., Journal of Luminescence, 2009).", "With spin–orbit coupling a gap in r²SCAN+U is usually too narrow, so it needn't be nearer the real one than the gap without.", "r²SCAN+U can choose the wrong magnetic order, or give one to a crystal that really has none."], "caution": "Some of these results are doubtful; see the notes after them.", "structure": {"cell": {"a": 13.232, "b": 9.002, "c": 8.231}, "sites": [["Rb", "8d", 0.1711, 0.0058, 0.0532], ["U", "4c", 0.0039, 0.25, 0.5714], ["Cl", "4c", 0.0089, 0.25, 0.9142], ["Cl", "4c", 0.1781, 0.25, 0.3779], ["Cl", "4c", 0.2991, 0.25, 0.8399], ["Cl", "8d", 0.0763, 0.5419, 0.6614]], "relaxed_in": "r²SCAN+U (U = 1 eV on uranium)", "starting_structure": "a calculated one from the Materials Project"}, "values": {"electron_mass_mₑ": 35, "electron_masses_by_direction_mₑ": {"along a": 20, "along b": 43, "along c": "over 50"}, "electron_density_of_states_mass_mₑ": 15, "effective_density_of_conduction_states_at_300_K_per_cm3": 1.4e+21, "conduction_bottom_at": "Γ", "distance_to_the_next_conduction_band_of_its_spin_eV": 0.0, "distance_to_the_conduction_bottom_of_the_other_spin_eV": 0.64, "hole_mass_mₑ": "over 50", "hole_masses_by_direction_mₑ": {"along b": 27, "along a": "over 50", "along c": "over 50"}, "hole_density_of_states_mass_mₑ": 20, "effective_density_of_valence_states_at_300_K_per_cm3": 2.2e+21, "valence_top_at": "zone-boundary point k = (0.5, 0, 0.5)", "distance_to_the_next_valence_band_of_its_spin_eV": 0.0, "distance_to_the_valence_top_of_the_other_spin_eV": 2.98}, "ground_state": {"method": "r²SCAN+U", "program": "dft", "energy_above_hull_meV_per_atom": 0, "magnetic_order": "ferromagnetic", "kind_of_order_is_decided_in_this_method": false}, "notes_on_the_results": {"notes": ["Electrons, whose edge lies at Γ: 20.3 mₑ along a, 42.8 along b and 73 along c, with a harmonic mean of 34.7. Their density-of-states mass, that of one band with both spins which would hold as many carriers as all their valleys do, is 14.5 mₑ. At the edge's own wavevector, the next band of its spin lies 0.01 eV higher. Among the states within 0.1 eV of the edge, that vertical distance falls to zero. The other spin's edge lies about 0.64 eV higher.", "The valence band comes within 0.02 eV of its top at Γ too.", "Holes, whose edge lies at the zone-boundary point k = (0.5, 0, 0.5): 27.0 mₑ along b, 190 along a and 290 along c, with a harmonic mean of 66. Their band comes within 0.02 eV of that edge at Γ, where the gap counts as direct. Their density-of-states mass, that of one band with both spins which would hold as many carriers as all their valleys do, is 19.7 mₑ. Two bands of one spin meet at the edge. The other spin's edge lies about 2.98 eV lower.", "The interpolation failed our checks on a uniform k-mesh of 72 points, so these masses are from one of 150, with any finer points near the band edges.", "A check of the slopes at some points suggests that the interpolation makes the electrons about 10% too heavy.", "The remaining notes are on the crystal's structure and ground state.", "The magnetic order is undecided, since the lowest states are too close to rank with confidence.", "The ground state's band edges weren't searched for again with spin–orbit coupling, so its gap with that may be too wide."], "on_the_method": {"known_error": "We have no test on magnets or on bands as narrow as its electrons' and holes', whose masses depend strongly on the functional and the U, and whose real carriers often hop as small polarons."}}, "run_times": {"this_property": ["r²SCAN+U single point with band energies, 17 runs (32 atoms, 36 k-points, spin-polarised): from 1.8 min (bands at 26 k-points) to 12 min (bands at 219 k-points) on 16 vCPUs (AMD EPYC), summing to 1.7 h.", "BoltzTraP2, band interpolation and Boltzmann transport, 2 runs (32 atoms, 32 bands): 7 s (112 irreducible k-points) and 8 s (636 irreducible k-points) on 4 vCPUs.", "Together these used 27 vCPU-hours."]}}